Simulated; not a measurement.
{"formula": "Cs2AgBiBr6", "space_group": "Fm-3m", "property": "the electronic and static permittivities, Born charges and optical vibrations at Γ", "method": {"name": "the dielectric response, starting from the crystal as relaxed in r²SCAN0", "program": "our DFT code", "run_in": "r²SCAN0", "by_quantity": ["birefringence: r²SCAN0, of the electrons alone, at long wavelengths; in size", "refractive index: r²SCAN0, of the electrons alone, at long wavelengths"], "in_general": "Perturbation theory gives the electronic permittivity and, except in most magnets, the Born charges. Where it can't take the ground state's functional, another stands in. Harmonic vibrations give the ions' part. Against measurements, r²SCAN's electronic permittivity was typically 5% off (HSE06's 2%), at worst 31% high or 66% low, and the top frequency 3%. Across 120 crystals, r²SCAN's static permittivity was typically 4% off below 20, and 21% above. Our DFT code gives the electrons' response and force constants. A repeat uses VASP. Our own scripts take slopes where runs give only forces or Berry phases, impose symmetry and sum rules, find the modes, and apply Gonze and Lee's formulas.", "caveats": ["Our DFT code calculated the response to a field and the vibrations at Γ by perturbation theory in r²SCAN0, for the relaxed crystal. The force constants come from a coarser k-mesh than usual, and are corrected by the change that r²SCAN shows between the two. The field's k-mesh was a little too coarse. So the response is corrected by two thirds of the change that r²SCAN shows from that mesh to a converged one, since HSE06's electronic permittivity changed by about that share in our tests."]}, "caution": "Some of these results are doubtful; see the notes after them.", "structure": {"cell": {"a": 11.327}, "sites": [["Cs", "8c", 0.25, 0.25, 0.25], ["Ag", "4a", 0, 0, 0], ["Bi", "4b", 0.5, 0.5, 0.5], ["Br", "24e", 0.2495, 0, 0]], "relaxed_in": "r²SCAN0", "starting_structure": "a calculated one from the Materials Project"}, "values": {"electronic_permittivity": 3.98, "static_permittivity": 12.9, "refractive_index": 1.996, "birefringence": 0, "lowest_optical_vibration_at_Γ_in_cm⁻¹": -15, "highest_vibration_at_Γ_without_the_longitudinal_shift_in_cm⁻¹": 181, "highest_vibration_at_Γ_with_the_longitudinal_shift_in_cm⁻¹": 181}, "notes_on_the_results": {"notes": ["Our DFT code calculated the response to a field and the vibrations at Γ by perturbation theory in r²SCAN0, for the relaxed crystal. The force constants come from a coarser k-mesh than usual, and are corrected by the change that r²SCAN shows between the two. The field's k-mesh was a little too coarse. So the response is corrected by two thirds of the change that r²SCAN shows from that mesh to a converged one, since HSE06's electronic permittivity changed by about that share in our tests. Uncorrected, its mean is 3.86.", "Electronic permittivity ε∞, with the ions held: 3.98. Well below the gap and above the vibrations, the mean gives a refractive index of 1.996.", "Born charges in e, as means over directions: Cs +1.31, Ag +1.87, Bi +4.85, Br −1.56 (principal values −3.14, −0.76 and −0.76).", "Static permittivity, with the ions free and the cell held: 12.9. Of the 8.91 that the ions add to the mean, 3.54 comes from the vibration at 53 cm⁻¹ (kinetic energy 58% Br and 33% Ag), 2.75 from that at 35 cm⁻¹ (74% Cs and 11% Br) and 2.51 from that at 136 cm⁻¹ (65% Br and 35% Bi). No mean frequency of the polar vibrations is given, since the lowest vibration came out imaginary.", "Optical vibrations at Γ, without the longitudinal shift, in cm⁻¹: 15i (×3), 34 (×3), 35* (×3), 44 (×3), 53* (×3), 70 (×3), 95* (×3), 136* (×3), 138 (×2), 181. Those marked * are infrared-active. The lowest one's kinetic energy is 100% Br, and the highest one's 100% Br. With the field that a long polar wave brings, the polar vibrations reach 178 cm⁻¹ at most, so the highest frequency is still the 181 of one that isn't polar.", "The lowest frequency is too near zero to tell whether the crystal would distort, since for such a vibration a real one under 20 cm⁻¹ can't be told from an imaginary one."], "on_the_method": {"caveats": ["No mean frequency of the polar vibrations is given, since the lowest vibration came out imaginary.", "The lowest frequency is too near zero to tell whether the crystal would distort, since for such a vibration a real one under 20 cm⁻¹ can't be told from an imaginary one."]}}, "run_times": {"this_calculation": ["Our DFT code, r²SCAN0 DFPT Γ-point phonons with their ground state (10 atoms, 3×3×3 k-mesh): 4.6 min on 32 vCPUs (AMD EPYC).", "Our DFT code, r²SCAN DFPT Γ-point phonons with their ground state, 2 runs (10 atoms): 26 s (3×3×3 k-mesh) and 56 s (4×4×4 k-mesh) on 16 vCPUs (AMD EPYC).", "Our DFT code, r²SCAN0 single point (10 atoms, 16 k-points): 14 s on 16 vCPUs (AMD EPYC).", "Our DFT code, r²SCAN0 DFPT permittivity and Born charges with their ground state (10 atoms, 16 k-points): 40 s on 32 vCPUs (AMD EPYC).", "Our DFT code, r²SCAN DFPT permittivity and Born charges with their ground state (10 atoms, 16 k-points): 21 s on 4 vCPUs (AMD EPYC).", "Our DFT code, r²SCAN DFPT permittivity and Born charges with their ground state (10 atoms, 4×4×4 k-mesh, 4×4×4 k-mesh for the field's response in a reduced basis): 49 s on 16 vCPUs (AMD EPYC).", "Together these used 3.5 vCPU-hours."]}}